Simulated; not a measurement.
{"formula": "SnTaO3", "space_group": "C2", "property": "point defect", "of": {"defect": "Cl on O's site", "site": ["O", "4c", 0.1517, 0.6284, 0.3395]}, "method": {"name": "HSE06 supercell at one k-point, with the atoms held where r²SCAN left them after a search in PBEsol, and corrected for its size", "program": "VASP 6.6.1, with our DFT code for the band gap and the permittivities, and pydefect 0.10.1 for the correction", "known_error": "Twenty donors' levels were 0.13 eV from measured ones on average, but the eight deeper than 0.1 eV were 0.3 off and the worst 1.2; those tests had no host whose gap r²SCAN closes."}, "notes": ["The values leave out spin–orbit coupling."], "caution": "Some of these results are doubtful; see the notes after them.", "structure": {"cell": {"a": 5.303, "b": 9.185, "c": 7.049, "beta": 103.35}, "sites": [["Sn", "2a", 0, 0, 0], ["Sn", "2a", 0, 0.3326, 0], ["Ta", "2b", 0, 0.1632, 0.5], ["Ta", "2b", 0, 0.5016, 0.5], ["O", "4c", 0.0486, 0.3298, 0.3336], ["O", "4c", 0.1436, 0.0267, 0.3299], ["O", "4c", 0.1517, 0.6284, 0.3395]], "relaxed_in": "r²SCAN", "starting_structure": "a calculated one from the Alexandria database"}, "values": {"stable_charges": [1, 0], "transition_levels": [{"charges": "+1/0", "above_valence_band_eV": 0.06, "below_conduction_band_eV": 0.0, "kind": "shallow donor"}]}, "ground_state": {"method": "r²SCAN", "program": "our DFT code", "energy_above_hull_meV_per_atom": 108, "magnetic_order": "none"}, "notes_on_the_results": {"notes": ["Charges from +1 to −1 were calculated, in a supercell of 60 atoms whose images lie 9.7 Å apart. There, at one mean-value k-point, away from Γ, VASP relaxed 13 defect structures with PBEsol, and then, with r²SCAN, the best at each charge that the defect held. A relaxation stops, often at its first step in the second functional, once it is predicted to gain under 4 meV more in the first or 8 meV in the second, and that gain is counted. One that runs out of steps may have up to 50 meV left. The size correction (after Kumagai and Oba) uses a static permittivity of 34 to 53 by axis, from our DFT code's perturbation theory with r²SCAN. That functional gives this crystal next to no gap, so the permittivity is a rough one, from a coarse k-mesh that avoids the points of high symmetry. Of three sites it is on the one that is lowest at a charge of +1, by 0.80 and 0.84 eV in PBEsol. Its other charges were started only there, and on another site its levels may differ.", "VASP then ran HSE06 on two of the defect's structures and on the perfect cell, with the atoms held. Those are the states that were stable in r²SCAN or might become so, and the hybrid hasn't tested any other charge. The valence-band top is the perfect cell's highest level, moved by r²SCAN's step from its k-point to the true top, and the gap of 0.1 eV is HSE06's by our DFT code.", "As the Fermi level rises through the gap, the defect's charge goes from +1 to 0. (+1/0) is shallow: no deeper state of its electron was found, and a hydrogen-like model with a calculated band mass of 0.11 free-electron masses binds it by under 0.01 eV. No negative state was found to be stable in the gap.", "Counting from the valence-band top, the study from r²SCAN's energies, in the same gap, has (+1/0) shallow, under 0.01 eV from the conduction-band bottom by a hydrogen-like model.", "At a charge of +1, it has 2 Ta at 2.54 to 2.59 Å and 3 O at 2.91 Å, where O had 2 Ta at 1.92 to 1.96 Å and 3 O at 2.51 to 2.84 Å, and lies 0.7 Å off the site.", "In HSE06 some of the charge is in a band at a charge of 0, so that state is left out.", "At a charge of −1 the extra electrons spread widely from each of the search's usual starting structures that settled in PBEsol, whose conduction band lies too low. So four distorted starting structures were relaxed again at a k-point where that band lies 0.21 eV higher. The lowest structure that kept those electrons localised was relaxed in r²SCAN at the usual k-point, and kept them there too.", "These further numbers aren't settled. A state at a charge of 0 isn't counted, since some of the charge is in a band. If it is counted, then by HSE06's own states, at +1 and 0, (+1/0) lies 1.50 eV inside the conduction band. The energy of so spread an electron depends on the cell. At its one k-point, the perfect crystal's lowest empty level lies 1.68 eV above the conduction-band bottom, and the electron gains up to 0.13 eV by exchange with itself.", "With so narrow a gap in r²SCAN the bands are far from parabolic, so the band mass is rough, and so is a shallow level's depth. Only the nearest neighbours are listed, so longer bonds may be left out.", "A shallow level's depth isn't the hybrid's own, since the model takes its mass and permittivity from the study in r²SCAN. The level (+1/0) lies so near the valence-band top that the charge +1 may not be stable.", "In r²SCAN the crystal's bands meet or nearly do, so its step to the valence-band top is rough.", "The remaining notes are on the crystal's structure and ground state.", "The ground state's bands, in r²SCAN, touch or overlap only slightly, and that functional can close a real gap."]}, "run_times": {"this_property": ["Our DFT code, r²SCAN single point (10 atoms, 75 k-points): 5 s on 4 vCPUs (AMD EPYC 9R45).", "Our DFT code, HSE06 single point with band energies, 6 runs (10 atoms, 80 k-points): from 72 s (bands at 1 k-point) to 3.9 min (bands at 10 k-points) on 16 vCPUs, summing to 16 min.", "Our DFT code, HSE06 single point (10 atoms, 80 k-points): 64 s on 16 vCPUs (AMD EPYC).", "Our DFT code, r²SCAN single point with band energies (10 atoms, 147 k-points, bands at 4 k-points): 10 s on 4 vCPUs (AMD EPYC).", "Our DFT code, r²SCAN DFPT permittivity and Born charges with their ground state (10 atoms, 45 k-points): 6.4 min on 4 vCPUs (Intel Xeon 6975P-C).", "Our DFT code, r²SCAN DFPT Γ-point phonons with their ground state (10 atoms, 45 k-points): 38 min on 4 vCPUs (Intel Xeon Platinum 8488C).", "pydefect, finite-size charge corrections, 14 runs: 2 to 4 s each on 4 vCPUs (Intel Xeon), summing to 42 s.", "Its runs, timed or not, include those on the perfect crystal, and the semilocal search for the defect's structures."]}}